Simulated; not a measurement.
{"formula": "CdMn2SnO6", "space_group": "R3", "property": "magnetic ordering temperature, exchange couplings and magnons", "method": {"name": "r²SCAN+U (U = 1.7 eV on Mn) fit to collinear orders' energies, with a classical Monte Carlo", "program": "The DFT code and UppASD 6.0.2", "known_error": "On oxides and fluorides with a U it was mostly too low, and came within a quarter of the measured ordering temperature for 7 of 9 in our first test but only 1 of 11 in a second, where it gave 0.1 to 2 times the measured one, and it was far too high for a ferromagnetic iodide."}, "notes": ["The couplings are from the energies of collinear orders, with the relaxed crystal held. 17 runs were made, in cells of up to 20 atoms. The k-meshes have 80 to 196 points.", "The magnons are from linear spin-wave theory without anisotropy.", "The Curie–Weiss temperature is much rougher than an ordering temperature, and can have the wrong sign where couplings compete.", "A coupling's neighbours are the number of such pairs that an atom of its first site has, on average.", "With a U the couplings and magnons may still be too strong. Classical spins order too low, which can hide that in the temperature.", "An element's sites are numbered as they come in the structure.", "The values leave out spin–orbit coupling.", "The remaining notes are on the crystal's structure and ground state.", "In our tests on oxides, the gap in r²SCAN with a U missed measured ones by 0.5 eV on average, and was about as often too wide as too narrow.", "r²SCAN+U can choose the wrong magnetic order, or give one to a crystal that really has none."], "caution": "Some of these results are doubtful; see the notes after them.", "values": {"curie_temperature_K": 243, "mean_field_temperature_K": 348, "curie_weiss_temperature_K": 307, "model_keeps_the_order": true, "magnon_bandwidth_meV": 96, "spin_wave_stiffness_meV_Å2": 105, "exchange_stiffness_pJ_per_m": 2.9, "mean_spins_with_what_they_induce_μB": {"Mn1": 3.0, "Mn2": 5.0}, "chief_couplings": [{"pair": "Mn1–Mn2", "distance_Å": 3.75, "neighbours": 3, "J_meV": 8.7}, {"pair": "Mn1–Mn2", "distance_Å": 4.01, "neighbours": 3, "J_meV": 21.3}]}, "structure": {"cell": {"a": 5.258, "c": 14.441}, "sites": [["Cd", "3a", 0, 0, 0], ["Mn", "3a", 0, 0, 0.2138], ["Mn", "3a", 0, 0, 0.7282], ["Sn", "3a", 0, 0, 0.5215], ["O", "9b", 0.0371, 0.366, 0.7972], ["O", "9b", 0.0666, 0.7292, 0.284]], "relaxed_in": "r²SCAN+U (U = 1.7 eV on Mn)", "starting_structure": "a calculated one from the Alexandria database"}, "ground_state": {"method": "r²SCAN+U", "program": "dft", "energy_above_hull_meV_per_atom": 50, "magnetic_order": "ferromagnetic"}, "notes_on_the_results": {"notes": ["They are fitted to E = −Σ J e·e over pairs of unit vectors, so a positive J favours parallel spins. There are 7 couplings, out to 6.5 Å, which take in those of longer bonds. Of the couplings, 5 are too small to tell from none, and taken as none. The fit misses the energies by 1.8 meV per spin, where those energies span 92 meV per spin. So large a misfit could hide weak couplings that matter, so the results are rough.", "All of one atom's couplings add up to: Mn1 +90.1, Mn2 +90.1 meV.", "In the model this order is stable against every small turn, so no spiral, canting or other order lies lower.", "With the same couplings, quantum spins that all had one S would have mean-field and Curie–Weiss temperatures (S + 1)/S times as large as these classical ones. But the model's moments differ in size, and if the real spins do too, no such factor holds."]}, "run_times": {"this_property": ["r²SCAN+U single point, 2 runs (10 atoms, 196 k-points, spin-polarised): 19 to 20 s each on 4 vCPUs (Intel Xeon).", "r²SCAN+U single point, 15 runs (20 atoms, spin-polarised): from 5 s (98 k-points) to 46 s (80 k-points) on 16 vCPUs, summing to 4.3 min.", "UppASD, classical Heisenberg Monte Carlo temperature scan with the model's ground state and spin waves (2 spins and 6 couplings per cell, supercells of some thousands of spins): 14 s on 16 vCPUs (AMD EPYC).", "Together these used 75 vCPU-minutes."]}}